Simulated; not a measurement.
{"formula": "SrAg4Al4", "space_group": "I4/m", "property": "optical response and colour of a metal", "method": {"name": "r²SCAN", "program": "dft", "known_error": "In our tests on 21 metals, its reflectance near 633 nm missed the measured one by 4 percentage points in the median, but by 19 to 28 in copper, TiN and AuAl₂, and in an earlier test by 38 in VN."}, "notes": ["The spectrum is that of independent particles, without local fields or spin–orbit coupling. The free electrons' damping isn't calculated, but taken as 0.1 eV. The transitions between bands are smeared by 0.1 eV, and their lifetimes, which would smooth peaks and dips, are left out.", "A reflectance is a flat surface's at normal incidence, and the colour is that of its mirror reflection in daylight. They and ε are means over polarisations. The film is free-standing and has that mean ε, and the sunlight is AM1.5G. The sphere is far smaller than the wavelength, and a value for a range is a mean over photon energy.", "r²SCAN puts the filled d bands of Ag too high, so any transitions from them begin too low, in a true metal by some tenths of an eV.", "The lowest plasmon is taken as the first energy at which ε₁ rises through zero with an ε₂ under 2, or under 5 if that zero is sharp. The strongest peak of energy loss can lie far higher. Over 8 eV ε₁ often grazes zero, so the plasmon can be many eV wide, and another zero could have counted. Its energy hasn't been tested against measurement."], "structure": {"cell": {"a": 8.893, "c": 4.774}, "sites": [["Sr", "2a", 0, 0, 0], ["Ag", "8h", 0.2032, 0.3255, 0], ["Al", "8h", 0.1049, 0.6068, 0]], "relaxed_in": "r²SCAN", "starting_structure": "a calculated one from the Alexandria database"}, "values": {"unscreened_plasma_energy_of_free_electrons_eV": 3.39, "least_unscreened_plasma_energy_over_polarisations_eV": 2.88, "polarisation_of_plasmon_and_onset": "along c", "lowest_plasmon_eV": 11.07, "interband_onset_eV": null, "reflectance_percent": {"450 nm": 61, "550 nm": 65, "633 nm": 62, "650 nm": 62}, "permittivity_at_633_nm": {"ε1": -3.0, "ε2": 29}, "interband_ε2": {"0.5 eV": 15, "0.75 eV": 23, "1 eV": 35, "1.25 eV": 44, "1.5 eV": 39, "2 eV": 29, "3 eV": 13, "5 eV": 3.6}, "plasmonic_quality_−ε1/ε2_at_633_nm": 0.1, "colour_CIELAB": {"L*": 84, "a*": -2, "b*": 2, "C*": 3}, "sunlight_absorbed_by_an_opaque_piece_percent": 39, "daylight_through_a_10_nm_film_percent": 17, "width_of_hyperbolic_range_eV": 0.0, "absorption_of_a_small_sphere_in_water_um2_per_um3": {"400 to 700 nm": 13, "700 to 1350 nm": 3.4}, "mean_interband_ε2_from_800_to_2500_nm": 33}, "ground_state": {"method": "r²SCAN", "program": "dft", "energy_above_hull_meV_per_atom": 34, "magnetic_order": "none"}, "notes_on_the_results": {"notes": ["The free electrons' plasma energy is 3.39 eV (2.9 across c and 4.2 along c). The plasmon is given for light polarised along c, where the crystal conducts best. That polarisation's ε₁ first rises through zero at 0.64 eV, but with an ε₂ of 32 that is too damped to count as a plasmon. The lowest zero that is sharp, or has little loss, is the plasmon at 11.07 eV.", "Up to 8 eV, the mean ε₂ of the transitions between bands has a local peak of 44 at 1.3 eV. For light polarised along c, the ε₂ of the transitions between bands is already over 1 at 0.3 eV, the lowest energy that is looked at, so no onset is given. A clear window, in which it stays under 1 just above the plasmon, is looked for only where the plasmon lies under 5 eV.", "At 633 nm, by axis, ε is 3.1 + 30i across c and −15 + 29i along c. Depending on the polarisation, it reflects 58% across c and 70% along c, a contrast of 12 points.", "The absorption of a small sphere of it in water has no strong, clear peak between 0.5 and 5 eV, but rises to 159 μm² per μm³ by 5 eV. The sphere's plasmon needs ε₁ near −3.5 and a small ε₂.", "From 1.38 eV to 2.03 eV, ε₁ is negative for one polarisation and positive for another, and that is the widest of several such stretches. But to count as hyperbolic it has to be larger in size than ε₂ in both, and no such range is 0.05 eV wide. Within that stretch it comes nearest at 1.64 eV, where ε is 7.4 + 27i across c and −22 + 43i along c."]}, "run_times": {"this_property": ["r²SCAN single point with independent-particle optics (9 atoms, 320 k-points, 80-point k-mesh for the optics, 110 bands, k·p interpolation between the k-points): 57 s on 4 vCPUs (AMD EPYC)."]}}